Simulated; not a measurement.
{"formula": "YMg6Ni6", "space_group": "Immm", "property": "orbital make-up of the electronic states", "method": {"name": "r²SCAN, with Löwdin's projections of the states", "program": "our DFT code", "known_error": "In our tests on 61 crystals, our DFT code and VASP agreed within 0.05 eV on a centre and 1 point on a share nine times in ten, but another choice of orbitals often changes a share by 10 to 60% of itself, and typically moves a centre by 0.1 eV, or by 0.3 for an early metal's d and 0.7 for a metal's p."}, "notes": ["Our DFT code projects the states on free atoms' orbitals, made orthogonal by Löwdin's method, and our own script averages over energy, so counts and shares are approximate.", "A shell's centre is the mean energy of the middle 80% of its filled states, over all its element's atoms, and its marks are the means around their 10% and 90% points. Its count includes its share of the bonds, so a formally empty shell has one too.", "Energies are from the Fermi level, and states are counted down to −12 eV, or −17 for Y 4d. A shell may have gaps between its marks, so its centre is a mean and needn't be a level. Weight in a distant band can pull a mark far out, and the centre too.", "Densities of states are of both spins, and are converged to about 5%, except beside narrow peaks and in dips. Those at the Fermi level are averaged over about 0.1 eV, so beside a steep edge they take in its tail.", "The d shell of Y is wide enough to take in part of the neighbours' states, so its weight in the filled states and at the Fermi level can be too high."], "caution": "Some of these results are doubtful; see the notes after them.", "values": {"filled_shells": {"Y 4d": {"electrons_per_atom": 2.6, "centre_eV": -2.02, "lower_mark_eV": -4.3, "upper_mark_eV": -0.3}, "Ni 3d": {"electrons_per_atom": 9.0, "centre_eV": -1.58, "lower_mark_eV": -2.7, "upper_mark_eV": -0.6}}, "states_at_the_fermi_level_per_eV_per_atom": 0.49, "mean_states_per_eV_per_atom_in_ranges_from_the_fermi_level": {"−1.5 to 0 eV": 1.5, "−0.3 to 0 eV": 0.68, "0 to 0.3 eV": 0.47, "0 to 1.5 eV": 0.5}, "shares_at_the_fermi_level_percent": {"Ni 3d": 46, "Y 4d": 12, "the rest": 42}, "states_at_the_fermi_level_per_eV_per_atom_of_its_element": {"Y 4d": 0.78, "Ni 3d": 0.49}}, "structure": {"cell": {"a": 5.083, "b": 8.719, "c": 8.937}, "sites": [["Y", "2a", 0, 0, 0], ["Mg", "4g", 0, 0.3343, 0], ["Mg", "4i", 0, 0, 0.3471], ["Mg", "4j", 0.5, 0, 0.1904], ["Ni", "4h", 0, 0.2697, 0.5], ["Ni", "8k", 0.25, 0.25, 0.25]], "relaxed_in": "r²SCAN", "starting_structure": "a calculated one from the Alexandria database"}, "ground_state": {"method": "r²SCAN", "program": "our DFT code", "energy_above_hull_meV_per_atom": 82, "magnetic_order": "none"}, "notes_on_the_results": {"notes": ["Within 1.5 eV of the Fermi level the density of states, per eV and atom and averaged over about 0.1 eV, is highest (2.60) at −0.75 eV. It stays above half of that from −0.97 to −0.53 eV. Within 1.5 eV of the Fermi level it is lowest (0.39) at +1.45 eV.", "The rest of the states lies in shells that aren't named, such as most elements' outer s, or in no orbital, as between the atoms. At the Fermi level it is so large that the named shells are a poor description. Most metals' empty p shells aren't projected on, so their neighbours' counts and shares take in part of that weight."]}, "run_times": {"this_property": ["Our DFT code, r²SCAN single point with density of states (13 atoms, 8×8×8 k-mesh, 15×15×15 k-mesh for the density of states): 1.7 min on 16 vCPUs (Intel Xeon)."]}}